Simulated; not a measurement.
{"formula": "C18H30Ag6N4O18S2", "space_group": "P-1", "property": "band gap", "method": {"name": "HSE06, without phonons or spin–orbit coupling, but for the values that name the coupling", "program": "dft", "known_error": "In our tests on 80 compounds of Cu or Ag, HSE06 missed the measured gap by 0.35 eV on average, and was usually too narrow."}, "notes": ["Coordinates of k are in the reciprocal axes of the conventional cell."], "caution": "The crystal's structure or ground state is in some doubt; see the notes after the results.", "structure": {"cell": {"a": 7.446, "b": 8.025, "c": 13.763, "alpha": 78.46, "beta": 73.64, "gamma": 71.24}, "sites": [["Ag", "1a", 0, 0, 0], ["Ag", "1f", 0.5, 0, 0.5], ["Ag", "2i", 0.044, 0.3315, 0.9159], ["Ag", "2i", 0.2442, 0.1223, 0.6761], ["C", "2i", 0.1716, 0.8541, 0.3183], ["C", "2i", 0.272, 0.4522, 0.4967], ["C", "2i", 0.3291, 0.3811, 0.4063], ["C", "2i", 0.3357, 0.8843, 0.3519], ["C", "2i", 0.3436, 0.7198, 0.0809], ["C", "2i", 0.3508, 0.5788, 0.6253], ["C", "2i", 0.4029, 0.508, 0.531], ["C", "2i", 0.4519, 0.3524, 0.9012], ["C", "2i", 0.4816, 0.634, 0.6551], ["O", "2i", 0.0179, 0.2465, 0.3433], ["O", "2i", 0.0623, 0.4388, 0.7176], ["O", "2i", 0.1233, 0.641, 0.8051], ["O", "2i", 0.2331, 0.9108, 0.8391], ["O", "2i", 0.2574, 0.6021, 0.0878], ["O", "2i", 0.2745, 0.8828, 0.0626], ["O", "2i", 0.3014, 0.9204, 0.4413], ["O", "2i", 0.3827, 0.2461, 0.1485], ["O", "2i", 0.4939, 0.8702, 0.2852], ["N", "2i", 0.0172, 0.1116, 0.6081], ["N", "2i", 0.3387, 0.2236, 0.9332], ["H", "2i", 0.0072, 0.1937, 0.5419], ["H", "2i", 0.052, 0.987, 0.5888], ["H", "2i", 0.1258, 0.4645, 0.5433], ["H", "2i", 0.1566, 0.9393, 0.2468], ["H", "2i", 0.1878, 0.8153, 0.8285], ["H", "2i", 0.2159, 0.7175, 0.301], ["H", "2i", 0.2278, 0.3383, 0.3808], ["H", "2i", 0.2861, 0.2172, 0.2077], ["H", "2i", 0.3681, 0.8558, 0.846], ["H", "2i", 0.3376, 0.3755, 0.1318], ["H", "2i", 0.3413, 0.1704, 1.0067], ["H", "2i", 0.375, 0.4697, 0.9404], ["H", "2i", 0.4052, 0.1225, 0.8894], ["H", "2i", 0.441, 0.6878, 0.7266], ["H", "2i", 0.4648, 0.3948, 0.8197], ["S", "2i", 0.1123, 0.6048, 0.7068]], "relaxed_in": "r²SCAN+rVV10", "starting_structure": "a measured one from the Crystallography Open Database"}, "values": {"band_gap_eV": 3.02, "gap_type": "indirect", "valence_top_at": "zone-boundary point k = (0, 0.5, 0)", "conduction_bottom_at": "zone-boundary point k = (0.5, 0.5, 0.5)", "least_direct_gap_eV": 3.13, "least_direct_gap_at": "zone-boundary point k = (0, 0.5, 0)", "band_gap_with_spin_orbit_eV": 3.0}, "ground_state": {"method": "r²SCAN+rVV10", "program": "dft", "energy_above_hull_meV_per_atom": 190, "band_gap_eV": 1.97, "magnetic_order": "none"}, "notes_on_the_results": {"notes": ["The gap with spin–orbit coupling is HSE06's, less the 0.02 eV that the coupling takes from the gap in r²SCAN on this structure.", "The remaining notes are on the crystal's structure and ground state.", "Its volume ends 5% smaller than in the measured structure from which it began."]}, "run_times": {"this_property": ["HSE06 single point with band energies (78 atoms, 12 k-points, bands at 6 k-points): 61 s on 32 vCPUs (AMD EPYC).", "r²SCAN single point, 2 runs (78 atoms): 11 s (18 k-points) and 34 s (75 k-points) on 16 vCPUs (AMD EPYC).", "r²SCAN single point with band energies, 3 runs (78 atoms, 18 k-points): from 27 s (bands at 30 k-points) to 36 s (bands at 51 k-points) on 16 vCPUs (AMD EPYC), summing to 97 s.", "r²SCAN+SOC single point with band energies (78 atoms, 18 k-points, with a search for the band edges over many further k-points): 37 s on 16 vCPUs (AMD EPYC).", "Together these used 80 vCPU-minutes.", "Of these, the runs added for a study of the band edges with spin–orbit coupling (methods run: r²SCAN, r²SCAN+SOC) used 48 vCPU-minutes.", "A calculation may also rest on runs that weren't added for it."]}}